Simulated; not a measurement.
{"formula": "La2AuSn", "space_group": "P2_1/m", "property": "Mössbauer parameters", "of": {"nucleus": "197Au"}, "method": {"name": "r²SCAN", "program": "dft", "known_error": "Those of linear gold(I) were 11 to 38% too small, and those of square-planar gold(III) up to 1.9 mm/s off, most of all where the measured one is near zero. These runs use the DFT code's usual PAW data, as the ground state did."}, "notes": ["The hyperfine field rests on the calculated magnetic order, leaves out its orbital and dipolar parts, which can be as large, and isn't given as a value. It has hardly been tested at this nucleus, and may be several times off.", "Spin–orbit coupling is left out, which can move the gradients at and beside Au and Sn. In our tests it moved some heavy elements' by next to nothing, and Bi's in Bi₂Se₃ by over half.", "The gradients are those of the magnetic state, whose order, uneven filling of the orbitals or slight distortion can give a site a gradient or an asymmetry that the structure's symmetry forbids.", "The line was fitted to shifts from −1.47 to +2.45 mm/s, so one outside that range may be further off."], "caution": "The crystal's structure or ground state is in some doubt; see the notes after the results.", "values": {"sites": {"Au": {"isomer_shift_mm_per_s": null, "quadrupole_splitting_mm_per_s": 3.1, "Vzz_1e21_V_per_m2": 28.1, "asymmetry": 0.5, "Vzz_axis": "along c", "contact_hyperfine_field_T": null}}}, "structure": {"cell": {"a": 6.432, "b": 4.61, "c": 8.777, "beta": 110.72}, "sites": [["La", "2e", 0.2167, 0.25, 0.4398], ["La", "2e", 0.2212, 0.25, 0.9162], ["Au", "2e", 0.6645, 0.25, 0.2953], ["Sn", "2e", 0.6657, 0.25, 0.7921]], "relaxed_in": "r²SCAN", "starting_structure": "a calculated one from the Alexandria database"}, "ground_state": {"method": "r²SCAN", "program": "dft", "energy_above_hull_meV_per_atom": 45, "magnetic_order": "ferromagnetic", "kind_of_order_is_decided_in_this_method": false}, "notes_on_the_results": {"notes": ["The parameters are for atoms at rest. Velocities are for the γ ray of 77.3 keV. The splitting has the sign of eQVzz, for the ground level's tabulated quadrupole moment Q of +547 mb (Stone, IAEA, INDC(NDS)-0833, 2021).", "At Au the isomer shift comes out as +6.33 mm/s.", "At Au the calculation gives a contact hyperfine field of −18.1 T, counted as positive along the crystal's net spin moment.", "By Löwdin's projections in the DFT code, Au's d orbitals hold 9.58 electrons, and dxy + dx²−y² − (dxz + dyz)/2 − dz² is −0.02, with z along the axis of Vzz. These counts move charge from anions to cations, so they compare only between sites with like neighbours, and to about 0.03 electron. A positive imbalance makes Vzz more positive, but uneven p orbitals, which aren't counted, often outweigh it.", "The isomer shift is against a source in Pt, from the density at the nucleus by a straight line that is fitted to the measured shifts of 12 sites. It misses those by nearly a fifth of their range, so the shift isn't given as a value.", "The remaining notes are on the crystal's structure and ground state.", "The magnetic order is undecided, since the lowest states are too close to rank with confidence. DFT often gives a metal weak moments that the real one lacks, so this one's may not be real."]}, "run_times": {"this_property": ["r²SCAN single point with electric field gradients (8 atoms, 1,584 k-points, spin-polarised): 6.0 min on 16 vCPUs (Intel Xeon).", "r²SCAN single point with electric field gradients on a coarser k-mesh as a check (8 atoms, 756 k-points, spin-polarised): 2.4 min on 16 vCPUs (Intel Xeon).", "r²SCAN single point (8 atoms, 360 k-points, spin-polarised): 58 s on 16 vCPUs (AMD EPYC).", "Together these used 2.5 vCPU-hours."]}}